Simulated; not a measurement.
{"material": "amorphous SiO₂/largely crystalline HfO₂ with an oxide layer of 75% Ta and 25% Pr", "family": "dipole layers between amorphous silica and largely crystalline hafnia", "design": {"dopant": "Pr", "codopant": "Ta", "share": 75}, "added_cations_1e14_per_cm2": {"Pr": 1.81, "Ta": 5.44}, "method": "Learned potentials made this structure. NEP89 quenched the two films, and PET-MAD relaxed them, and then, with every mass set to 25 u, melted the middle of the stack at 5000 K, held it at 3200 K for 4.5 ps, cooled it to 1400 K in 9 ps and then to 100 K, and relaxed it. r²SCAN in our DFT code at 500 eV (PAW, Γ point, dipole correction) then relaxed it for up to 12 steps, towards 0.12 eV/Å. Atoms tagged 0 stayed where the potentials put them, and those tagged 2 moved as one body. The undoped stacks' and crystalline oxides' values were calculated beforehand in our DFT code, with the same PAW files. A threshold shift is the vacuum step of a blank, which is the same stack with a layer of HfO₂, less this stack's. The learned potential is poor for open 4f shells, so it melted La in place of Pr, and only the DFT relaxation tells the two apart. There Pr is trivalent, with its 4f electrons held in the core, so their levels are left out of the gap.", "check_against_measurements": "This method missed its check: for six elements, differences between mean shifts were 0.32 V off, where 0.25 was allowed and predicting no change gives 0.44. That supports a large change's direction, and not its size. The other quantities are unchecked. No measured shift was compared for Pr.", "limits": "There is no silicon channel, gate metal or fixed charge, and the layer was put at the interface by hand. The potentials have no explicit long-range electrostatics. PET-MAD's energies favour large dipoles more than r²SCAN's do, so it probably exaggerates differences between layers. The slab's free faces can set its gap. The melt's height is fixed by an assumed volume for each oxide, which the added thickness mostly repeats.", "note": "This is one small glass. Its step scatters from glass to glass by 0.6 to 1.2 V, depending on the layer, so only the mean of many is a prediction. A state's shares are as our DFT code divides it among the atoms, and another division would give other shares.", "caution": "Some of these results are doubtful; see the notes after them.", "zero_of_the_shifts": "The blank only adds HfO₂ to HfO₂, which should shift nothing, yet its vacuum step lies 0.26 ± 0.05 V from that of the stack with no layer, for an unknown cause. So the zero of these shifts is unsure by about that much, and those from the blank were mostly more negative than the measured ones. This layer's mean shift is negative from the blank and positive from the stack with no layer, so the calculation doesn't show which way it moves a threshold.", "threshold_shift_of_all_cells_V": {"mean": -0.26, "standard_error": 0.074, "cells": 127, "mean_from_the_stack_with_no_layer": 0.009}, "r2SCAN": {"vacuum_step_hafnia_less_silica_eV": -1.587, "slab_gap_eV": 3.765, "highest_filled_state_shares": {"O": 0.96, "Si": 0.01, "Hf": 0.0, "Ta": 0.01, "Pr": 0.02}, "lowest_empty_state_shares": {"O": 0.35, "Si": 0.01, "Hf": 0.01, "Ta": 0.63, "Pr": 0.0}, "threshold_shift_V": 0.416, "largest_force_left_eV_per_angstrom": 0.123, "dopants": {"Pr": {"effective_coordination_number": 4.31, "oxygen_bond_angstrom": 2.342, "share_of_its_oxygens_on_Si": 0.56, "share_of_its_oxygens_on_Hf": 0.11}, "Ta": {"effective_coordination_number": 4.35, "oxygen_bond_angstrom": 1.883, "share_of_its_oxygens_on_Si": 0.32, "share_of_its_oxygens_on_Hf": 0.32}}, "Si_O_Si_bridges": 42, "oxygens_on_one_Si": 12, "O_O_bonds": 0}, "structure_from_the_learned_potentials": {"cell_angstrom": [10.5, 10.5, 30.0], "elements": "O O O O O Si Si O O O O O O O Si O O Si O O O Si Si Si Si O O Si O O O Si O Si O O O O O O O Si O O O Si O Si O O Si Si O O Si O Si O O Si Si O O O Si O Si O O Si O Si Hf Hf Hf Hf Hf O O O O Hf O O Hf O Hf Hf Hf O O O O Hf O Hf O O O O O O O O O O O O O O O Hf Hf O Hf O Hf O O O Hf O Hf O O O O Hf O Hf O Hf Hf Hf O O O O O O O O O Hf O O Ta O O O O Pr O O Pr O Ta O O O Ta O Ta Ta O Ta O O O O", "tags": "11101111001111100001111010001011000001101101100001000001001011000110000121212121212221212211122211122221221121121221221211112211111121221221221111111111111111111111111111", "positions_angstrom": [[9.176, 6.795, 17.218], [2.678, 7.41, 10.46], [2.119, 4.495, 10.169], [6.349, 4.383, 5.906], [6.652, 9.132, 9.204], [3.44, 6.632, 11.653], [1.517, 4.423, 11.707], [3.829, 7.732, 12.808], [3.03, 7.819, 6.258], [0.044, 4.913, 8.636], [5.206, 1.319, 10.519], [8.395, 3.139, 12.565], [5.319, 9.355, 11.289], [4.843, 5.824, 11.268], [8.913, 9.971, 14.06], [4.617, 9.996, 6.426], [5.6, 1.878, 5.912], [1.66, 4.864, 8.693], [2.139, 3.711, 7.66], [2.363, 5.656, 12.396], [7.378, 10.322, 13.965], [6.215, 5.303, 10.517], [2.497, 8.837, 9.64], [7.954, 4.515, 6.17], [3.818, 8.547, 16.984], [3.749, 8.804, 8.607], [10.024, 2.492, 7.592], [2.183, 3.877, 6.039], [7.675, 5.246, 11.309], [4.959, 3.397, 7.985], [7.599, 0.275, 10.894], [8.91, 4.141, 11.38], [3.728, 3.622, 5.61], [8.817, 10.15, 6.306], [9.662, 0.844, 5.574], [1.021, 2.878, 5.444], [1.15, 9.013, 8.605], [4.516, 10.174, 13.663], [6.439, 6.376, 9.343], [2.187, 6.271, 8.097], [10.386, 4.748, 11.713], [4.991, 8.932, 12.799], [5.723, 0.973, 8.385], [9.286, 8.702, 10.196], [2.486, 10.014, 10.709], [6.803, 7.678, 8.457], [1.872, 5.429, 5.631], [10.202, 9.527, 9.089], [5.679, 7.827, 7.288], [9.595, 10.034, 12.575], [5.149, 3.364, 6.358], [10.038, 2.383, 5.964], [9.385, 9.998, 7.807], [8.171, 4.303, 7.786], [5.798, 0.552, 6.803], [6.018, 3.703, 10.138], [9.48, 3.697, 8.534], [8.848, 3.365, 5.424], [10.217, 0.366, 10.106], [4.233, 8.568, 7.093], [6.158, 10.31, 10.276], [9.026, 3.268, 10.015], [7.244, 10.468, 6.423], [8.555, 5.945, 5.654], [9.135, 7.288, 6.373], [1.897, 3.019, 12.307], [5.451, 2.431, 9.272], [8.223, 7.359, 7.732], [0.26, 7.228, 6.55], [1.817, 6.752, 6.586], [8.934, 8.699, 5.571], [9.091, 10.138, 11.055], [0.989, 1.371, 24.14], [5.386, 4.846, 20.399], [3.583, 3.121, 23.055], [0.074, 8.416, 20.451], [8.832, 6.621, 23.032], [3.963, 3.14, 20.87], [2.467, 4.87, 22.759], [3.862, 6.704, 20.879], [7.712, 4.872, 22.747], [2.908, 3.225, 18.923], [4.954, 3.125, 24.528], [7.396, 10.115, 24.565], [6.248, 1.369, 24.151], [1.096, 10.141, 20.766], [3.584, 6.623, 23.052], [7.964, 3.214, 18.969], [8.83, 10.121, 23.031], [2.14, 3.118, 24.576], [6.048, 5.028, 13.848], [9.054, 6.622, 20.87], [6.675, 8.344, 18.759], [6.249, 4.871, 24.148], [10.198, 3.12, 24.507], [0.993, 4.868, 24.142], [3.987, 1.446, 18.889], [4.318, 1.725, 15.602], [1.068, 6.668, 20.723], [4.993, 1.377, 22.57], [4.994, 8.371, 22.568], [7.397, 6.621, 24.563], [2.139, 6.621, 24.569], [3.802, 9.99, 20.706], [7.713, 8.37, 22.744], [10.24, 1.374, 22.55], [6.532, 3.151, 20.608], [9.313, 3.09, 20.773], [10.241, 8.375, 22.552], [9.232, 4.91, 18.932], [4.063, 7.872, 18.455], [6.25, 8.368, 24.147], [7.968, 6.664, 19.077], [7.397, 3.122, 24.565], [0.992, 8.372, 24.139], [8.775, 4.873, 14.855], [3.582, 10.124, 23.051], [4.953, 10.124, 24.523], [6.415, 6.627, 20.573], [2.138, 10.121, 24.572], [2.461, 10.403, 19.248], [1.575, 1.793, 19.636], [5.363, 1.444, 20.382], [9.036, 10.145, 20.958], [10.199, 6.622, 24.506], [4.953, 6.622, 24.528], [3.849, 5.87, 15.156], [5.267, 8.311, 20.314], [8.949, 2.689, 17.151], [2.543, 6.498, 19.333], [6.785, 4.855, 18.743], [10.373, 4.985, 20.507], [8.83, 3.122, 23.032], [10.401, 1.262, 20.549], [2.465, 1.373, 22.757], [10.241, 4.869, 22.554], [9.671, 0.553, 15.022], [2.468, 8.374, 22.759], [4.991, 4.876, 22.569], [2.307, 2.93, 17.013], [10.197, 10.127, 24.505], [7.712, 1.37, 22.754], [9.145, 8.441, 14.662], [7.825, 10.036, 19.174], [1.868, 1.006, 14.565], [6.177, 7.969, 13.427], [9.099, 6.722, 15.458], [1.596, 4.514, 19.711], [6.797, 1.414, 18.843], [8.157, 10.303, 17.078], [3.514, 10.123, 17.206], [2.777, 0.947, 12.434], [7.107, 6.649, 15.675], [0.463, 6.295, 14.914], [6.057, 0.315, 15.67], [6.986, 2.488, 15.148], [9.64, 0.981, 16.885], [1.677, 8.441, 19.056], [1.887, 5.784, 17.458], [9.182, 8.445, 19.067], [2.119, 6.302, 15.764], [6.313, 10.081, 20.599], [5.574, 6.729, 14.705], [2.641, 1.27, 16.174], [4.033, 4.944, 18.903], [7.478, 3.817, 14.088], [5.02, 8.262, 15.943], [0.986, 0.498, 17.313], [2.468, 8.067, 16.161], [9.372, 1.005, 18.913]]}, "structure_after_r2SCAN": {"cell_angstrom": [10.5, 10.5, 30.0], "elements": "O O O O O Si Si O O O O O O O Si O O Si O O O Si Si Si Si O O Si O O O Si O Si O O O O O O O Si O O O Si O Si O O Si Si O O Si O Si O O Si Si O O O Si O Si O O Si O Si Hf Hf Hf Hf Hf O O O O Hf O O Hf O Hf Hf Hf O O O O Hf O Hf O O O O O O O O O O O O O O O Hf Hf O Hf O Hf O O O Hf O Hf O O O O Hf O Hf O Hf Hf Hf O O O O O O O O O Hf O O Ta O O O O Pr O O Pr O Ta O O O Ta O Ta Ta O Ta O O O O", "tags": "11101111001111100001111010001011000001101101100001000001001011000110000121212121212221212211122211122221221121121221221211112211111121221221221111111111111111111111111111", "positions_angstrom": [[9.357, 6.59, 17.398], [2.65, 7.362, 10.428], [2.127, 4.466, 10.151], [6.349, 4.383, 5.906], [6.678, 9.118, 9.256], [3.399, 6.59, 11.64], [1.54, 4.329, 11.684], [3.702, 7.727, 12.77], [3.03, 7.819, 6.258], [0.044, 4.913, 8.636], [5.373, 1.228, 10.567], [8.43, 3.082, 12.579], [5.397, 9.238, 11.416], [4.84, 5.814, 11.291], [9.149, 9.682, 14.144], [4.617, 9.996, 6.426], [5.6, 1.878, 5.912], [1.66, 4.864, 8.693], [2.139, 3.711, 7.66], [2.366, 5.567, 12.38], [7.581, 9.846, 14.039], [6.201, 5.282, 10.52], [2.497, 8.817, 9.648], [7.954, 4.515, 6.17], [4.056, 8.379, 17.238], [3.749, 8.804, 8.607], [10.024, 2.492, 7.592], [2.183, 3.877, 6.039], [7.673, 5.188, 11.297], [4.959, 3.397, 7.985], [7.693, 0.102, 11.103], [8.91, 4.087, 11.383], [3.728, 3.622, 5.61], [8.817, 10.15, 6.306], [9.662, 0.844, 5.574], [1.021, 2.878, 5.444], [1.15, 9.013, 8.605], [4.624, 10.012, 13.796], [6.438, 6.371, 9.351], [2.187, 6.271, 8.097], [10.405, 4.65, 11.721], [4.971, 8.754, 12.89], [5.723, 0.973, 8.385], [9.36, 8.627, 10.2], [2.53, 9.981, 10.736], [6.803, 7.678, 8.457], [1.872, 5.429, 5.631], [10.202, 9.527, 9.089], [5.679, 7.827, 7.288], [9.796, 9.835, 12.641], [5.149, 3.364, 6.358], [10.038, 2.383, 5.964], [9.385, 9.998, 7.807], [8.171, 4.303, 7.786], [5.798, 0.552, 6.803], [5.958, 3.676, 10.165], [9.48, 3.697, 8.534], [8.848, 3.365, 5.424], [10.212, 0.324, 10.148], [4.233, 8.568, 7.093], [6.26, 10.201, 10.445], [9.014, 3.236, 10.003], [7.244, 10.468, 6.423], [8.555, 5.945, 5.654], [9.135, 7.288, 6.373], [1.958, 2.9, 12.211], [5.482, 2.388, 9.268], [8.223, 7.359, 7.732], [0.26, 7.228, 6.55], [1.817, 6.752, 6.586], [8.934, 8.699, 5.571], [9.204, 10.0, 11.152], [1.461, 1.153, 24.404], [5.802, 4.677, 20.665], [4.056, 2.904, 23.319], [0.507, 8.202, 20.712], [9.304, 6.403, 23.296], [4.422, 2.937, 21.144], [2.939, 4.652, 23.024], [4.324, 6.472, 21.138], [8.184, 4.654, 23.011], [3.366, 2.965, 19.204], [5.426, 2.908, 24.792], [7.868, 9.898, 24.829], [6.72, 1.152, 24.415], [1.544, 9.93, 21.067], [4.056, 6.405, 23.316], [8.378, 3.096, 19.228], [9.302, 9.903, 23.295], [2.613, 2.901, 24.84], [6.247, 4.781, 14.138], [9.515, 6.414, 21.146], [7.087, 8.123, 19.022], [6.721, 4.653, 24.412], [10.671, 2.903, 24.771], [1.465, 4.651, 24.406], [4.51, 1.195, 19.236], [4.67, 1.43, 15.896], [1.513, 6.443, 20.975], [5.466, 1.16, 22.834], [5.466, 8.153, 22.832], [7.87, 6.403, 24.827], [2.611, 6.404, 24.833], [4.25, 9.717, 21.05], [8.185, 8.153, 23.008], [10.713, 1.157, 22.814], [6.992, 3.029, 20.904], [9.78, 2.851, 20.98], [10.714, 8.157, 22.816], [9.683, 4.742, 19.186], [4.435, 7.724, 18.703], [6.722, 8.151, 24.411], [8.399, 6.472, 19.349], [7.869, 2.904, 24.829], [1.465, 8.154, 24.404], [8.97, 4.657, 15.035], [4.054, 9.906, 23.315], [5.425, 9.906, 24.787], [6.873, 6.429, 20.864], [2.61, 9.904, 24.836], [2.975, 10.143, 19.603], [2.017, 1.487, 19.788], [5.888, 1.275, 20.699], [9.478, 9.938, 21.204], [10.672, 6.404, 24.77], [5.425, 6.405, 24.792], [4.053, 5.673, 15.384], [5.724, 8.103, 20.591], [9.242, 2.489, 17.415], [2.979, 6.272, 19.605], [7.187, 4.693, 18.988], [10.827, 4.762, 20.77], [9.302, 2.904, 23.296], [10.817, 1.011, 20.743], [2.938, 1.156, 23.021], [10.713, 4.652, 22.818], [9.803, 0.315, 15.126], [2.94, 8.157, 23.023], [5.464, 4.658, 22.833], [2.753, 2.762, 17.289], [10.669, 9.909, 24.769], [8.184, 1.153, 23.018], [9.515, 8.182, 14.755], [8.256, 9.812, 19.394], [2.21, 1.167, 14.644], [6.068, 7.667, 13.497], [9.357, 6.5, 15.629], [2.06, 4.232, 20.042], [7.364, 1.246, 19.244], [8.352, 10.109, 17.291], [3.72, 9.947, 17.476], [2.981, 0.899, 12.459], [7.374, 6.575, 15.743], [0.726, 5.996, 15.218], [6.341, -0.032, 15.763], [7.33, 2.126, 15.224], [9.861, 0.778, 17.001], [2.089, 8.237, 19.343], [2.188, 5.575, 17.809], [9.618, 8.204, 19.312], [2.357, 6.065, 16.092], [6.759, 9.865, 20.855], [5.764, 6.513, 14.91], [2.909, 1.155, 16.313], [4.455, 4.723, 19.153], [7.695, 3.572, 14.256], [5.233, 8.101, 16.151], [1.216, 0.397, 17.173], [2.696, 7.842, 16.472], [9.938, 0.574, 19.033]]}, "notes_on_the_results": {"known_limit": "Where our DFT code holds a lanthanide's 4f shell in the core, it uses pslibrary's PAW files with an added f projector. That projector was set by agreement with VASP, so a repeat in VASP isn't wholly independent. "}, "run_times": ["melt and quench of 2 cells with the learned potential PET-MAD, 64 runs (170 atoms): 3,091 to 5,997 s each on 4 vCPUs (AMD EPYC, Intel Xeon).", "r²SCAN relaxation in our DFT code, 128 runs (170 atoms): 136 to 836 s each on 16 vCPUs (AMD EPYC, Intel Xeon).", "HSE06 single point in our DFT code, 4 runs (170 atoms): 491 to 578 s each on 16 vCPUs (AMD EPYC)."]}